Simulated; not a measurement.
{"formula": "ZnInGaO4", "space_group": "R3m", "property": "point defect", "of": {"defect": "As on Ga's site"}, "method": {"name": "DD-RSH-CAM supercell at one k-point, with the atoms relaxed from where r²SCAN left them after a search in PBEsol, and corrected for its size, with r²SCAN's changes of energy in a larger supercell of 175 atoms", "program": "VASP 6.6.1, with our DFT code for the band gap and the permittivities, and pydefect 0.10.1 for the correction", "known_error": "This sort of defect wasn't checked systematically, but donors' levels deeper than 0.1 eV were 0.4 eV from measured ones on average, and anion vacancies' 0.2 eV; those tests had no larger supercell and no relaxation in the hybrid. This method failed a later check on impurities of many sorts, though it would have passed without the cases in Ge. It missed 6 of 24 measured levels, and we allowed at most a fifth. With each missed one put at a band edge, it was off by 19% of the gap on average, and a guess of mid-gap by 28%. That leaves out 82 more, which it hadn't settled or hadn't been run for. Of the 17 in hosts other than Ge it missed 3, and was off by 14%, against that guess's 25%."}, "notes": ["Charges from +2 to 0 were calculated, in a supercell of 63 atoms whose images lie 9.9 Å apart. There, at one mean-value k-point, away from Γ, VASP relaxed twelve defect structures with PBEsol, and then, with r²SCAN, the best at each charge that the defect held. A relaxation stops, often at its first step in the second functional, once it is predicted to gain under 4 meV more in the first or 8 meV in the second, and that gain is counted. One that runs out of steps may have up to 50 meV left. The size correction (after Kumagai and Oba) uses a static permittivity of 9.4 to 13.0 by axis.", "Only the nearest neighbours are listed, so longer bonds may be left out.", "In our tests on nine oxides of Zn, Cd or main-group metals, DD-RSH-CAM's gap was always wider than the measured one, by 0.7 eV on average. So this gap may be too wide, and levels may lie nearer one edge or both than is given.", "The remaining notes are on the crystal's structure and ground state.", "The gap of an oxide of Zn, Cd, In or tetravalent Sn in r²SCAN is often half the real one."], "caution": "Some of these results are doubtful; see the notes after them.", "values": {"host_band_gap_eV": 4.47, "stable_charges": null, "transition_levels": [{"charges": "+2/0", "above_valence_band_eV": null, "below_conduction_band_eV": null}]}, "structure": {"cell": {"a": 3.311, "c": 25.764}, "sites": [["Zn", "3a", 0, 0, 0], ["In", "3a", 0, 0, 0.2157], ["Ga", "3a", 0, 0, 0.4316], ["O", "3a", 0, 0, 0.0977], ["O", "3a", 0, 0, 0.3553], ["O", "3a", 0, 0, 0.5074], ["O", "3a", 0, 0, 0.9235]], "relaxed_in": "r²SCAN", "starting_structure": "a calculated one from the Materials Project"}, "ground_state": {"method": "r²SCAN", "program": "our DFT code", "energy_above_hull_meV_per_atom": 22, "magnetic_order": "none"}, "notes_on_the_results": {"notes": ["VASP then relaxed the perfect cell and three of the defect's structures in DD-RSH-CAM, on the same lattice. The perfect cell's atoms moved by up to 0.02 Å, which gained 0.05 eV, and the defect's structures were given the same moves beforehand. The valence-band top is the perfect cell's highest level, moved by r²SCAN's step from its k-point to the true top. The gap of 4.47 eV is DD-RSH-CAM's by our DFT code on r²SCAN's structure, plus the 0.05 eV by which relaxing widened it at the cell's k-point. DD-RSH-CAM's share of exact exchange falls from 100% at short range to 24% at long range, which is the inverse of the crystal's electronic permittivity, and is half way between at 0.3 Å.", "With r²SCAN, VASP also relaxed the states that are stable or nearly so in a larger supercell, of 175 atoms whose images lie 12.8 Å apart, and corrected them likewise. That changed their energies by +0.03 eV at +2 and 0.00 eV at 0. DD-RSH-CAM wasn't run in that cell, and its energies at those charges are given the same changes.", "As the Fermi level rises through the gap, the defect's charge seems to go from +2 to 0. (+2/0) isn't settled: at a charge of +1, the search for a trapped electron found only one that has at most a quarter of its orbital on any one atom, and whose depth this method can't give. Such a carrier can still be a small polaron that one atom shares with its neighbours. By r²SCAN or r²SCAN+rVV10, with the self-interaction taken out, most that we examined had over two thirds of their orbital on seven atoms. Whatever that state's energy, the charges +2 and 0 cross 4.01 eV above the valence-band top and 0.46 eV below the conduction-band bottom. The charge of 0 may not be stable at all, since the state at a charge of +1 may lie lower. No negative state was found to be stable in the gap.", "Counting from the valence-band top, the study from r²SCAN's energies, in HSE06's gap of 3.0 eV, has (+2/0) unsettled at 2.57 eV. Not all of that study's levels are settled.", "At a charge of +2, it has 5 O at 1.74 to 1.81 Å, where Ga had 5 O at 1.91 to 1.96 Å. At a charge of 0, it has 5 O at 1.98 to 2.04 Å, where Ga had 5 O at 1.91 to 1.96 Å.", "The defect's own relaxation in DD-RSH-CAM gained 0.06 eV at +2 and 0.02 eV at 0.", "No run was made at a negative charge, since the search stops where PBEsol shows no level of the defect's own for more electrons, so such a state isn't ruled out.", "These further numbers aren't settled. A state at a charge of +1 isn't counted, since a carrier is held only weakly or loosely, and a distortion that wasn't calculated might trap it. If it is counted, then by DD-RSH-CAM's own states, at +2, +1 and 0, the metastable (+2/+1) lies 0.32 eV below the conduction-band bottom, and the uncounted state at a charge of +1 misses being stable by 0.14 eV. The energy of an electron in a wide orbital depends on the cell. At its one k-point, the perfect crystal's lowest empty level lies 0.99 eV above the conduction-band bottom, and the electron gains up to 0.48 eV by exchange with itself.", "No functional gave this defect settled charges or levels, so there are none to compare.", "Across a series of dopants on Ga's site in this crystal, r²SCAN and HSE06 agree on the trend of the levels that both give as values. Among 9 dopants, 36 pairs of those levels have the same charges and lie at least 5% of the gap apart in some functional, and both put 36 of these pairs in the same order. That leaves out any level that one of them doesn't settle, on which they may agree less. On whether a dopant can turn positive, negative, both or neither anywhere in the gap, they agree for 14 of the 14 whose stable charges both give. DD-RSH-CAM has too few of those levels to be compared."]}, "run_times": {"this_property": ["Our DFT code, r²SCAN DFPT permittivity and Born charges with their ground state (7 atoms, 256 k-points, further k-points of its own for the field's response): 12 s on 16 vCPUs (AMD EPYC).", "Our DFT code, RPA@r²SCAN dielectric matrix at one q-point with its ground state (7 atoms, 16 k-points, 732 empty bands, 150 eV screening cutoff): 9 s on 4 vCPUs (AMD EPYC).", "Our DFT code, DD-RSH-CAM single point (7 atoms, 121 k-points): 15 s on 16 vCPUs (AMD EPYC).", "Our DFT code, DD-RSH-CAM's screened stand-in single point with band energies (7 atoms, 121 k-points, bands at 3 k-points): 36 s on 16 vCPUs (AMD EPYC).", "Our DFT code, r²SCAN single point (7 atoms, 121 k-points): 4 s on 4 vCPUs (AMD EPYC).", "Our DFT code, HSE06 single point with band energies (7 atoms, 121 k-points, bands at 3 k-points): 31 s on 16 vCPUs (AMD EPYC).", "Our DFT code, r²SCAN single point with band energies (7 atoms, 432 k-points, bands at 4 k-points): 5 s on 4 vCPUs (AMD EPYC).", "Our DFT code, r²SCAN DFPT Γ-point phonons, permittivity and Born charges with their ground state (7 atoms, 256 k-points, further k-points of its own for the field's response): 15 s on 16 vCPUs (AMD EPYC).", "pydefect, finite-size charge corrections, 15 runs: 1 to 4 s each on 4 vCPUs (AMD EPYC), summing to 34 s.", "Its runs, timed or not, include those on the perfect crystal, and the semilocal search for the defect's structures."]}}